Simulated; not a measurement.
{"formula": "Li4CuPu3S8", "space_group": "R-3m", "property": "plasma frequency and Fermi velocity", "method": {"name": "r²SCAN", "program": "The DFT code and BoltzTraP2 26.3.1", "known_error": "In our tests on 28 metals, its plasma frequencies missed the measured ones by 13% in the median and were mostly too high, most of all in the magnets Fe and FeSn, at 1.7 and 2.6 times the measured."}, "notes": ["BoltzTraP2 interpolated the bands from 189 irreducible k-points. The sums over the Fermi surface are at 300 K, without spin–orbit coupling. The plasma frequency is Drude's, unscreened. All electrons are taken to have one mean free path λ, which isn't calculated. Correlations that make electrons heavier are left out.", "In reality an actinide's 5f bands are much changed by spin–orbit coupling and by correlation, which are left out, so these figures are only a rough guide wherever those bands reach the Fermi level.", "These are the figures of the magnetic order that is given, and can change much with that order.", "The remaining notes are on the crystal's structure and ground state.", "A partly filled 5f shell has several states in r²SCAN, and a calculation can end in one that is up to 0.1 eV per atom above the lowest, with another gap and another ranking of the magnetic orders.", "r²SCAN puts the filled 5f levels of plutonium too high and the empty ones too low, which can close a gap, and then makes its magnetic order unreliable.", "r²SCAN can give a metal moments that are too large, or that the real one lacks, and can choose the wrong order."], "caution": "The crystal's structure or ground state is in some doubt; see the notes after the results.", "structure": {"cell": {"a": 7.742, "c": 18.348}, "sites": [["Li", "3a", 0, 0, 0], ["Li", "9e", 0.5, 0, 0], ["Cu", "3b", 0, 0, 0.5], ["Pu", "9d", 0.5, 0, 0.5], ["S", "6c", 0, 0, 0.2536], ["S", "18h", 0.162, 0.838, 0.5811]], "relaxed_in": "r²SCAN", "starting_structure": "a calculated one from the Alexandria database"}, "values": {"plasma_frequency_eV": 0.88, "rms_fermi_velocity_1e5_m_per_s": 0.97, "resistivity_times_mean_free_path_1e-16_ohm_m2": 68.0, "lowest_plasma_frequency_eV": 0.75, "highest_plasma_frequency_eV": 0.94, "resistivity_times_mean_free_path_along_best_axis_1e-16_ohm_m2": 57.0, "resistivity_times_mean_free_path_along_worst_axis_1e-16_ohm_m2": 111, "spin_polarisation_of_current_percent": 100}, "ground_state": {"method": "r²SCAN", "program": "dft", "energy_above_hull_meV_per_atom": 60, "magnetic_order": "ferromagnetic"}, "notes_on_the_results": {"notes": ["The plasma frequency is 0.94 eV in the ab plane and 0.75 along c, with a root mean square of 0.88.", "The resistivity times λ is 57.0 × 10⁻¹⁶ Ω m² in the ab plane and 111 along c, with a harmonic mean of 68.0.", "The mean plasma frequency is 0.88 eV for the majority spin and 0.01 eV for the minority spin, which add in squares. In these sums the two spins have 0.63 and 0.00 states per eV and atom. With one relaxation time, the current's spin polarisation is 100%, in favour of the majority spin.", "The remaining notes are on the crystal's structure and ground state.", "The ground state's moments on plutonium are the spins alone, without the orbital moments that spin–orbit coupling brings. The real moments on plutonium, and their order, may be quite different, or they may vanish.", "Spin–orbit coupling takes the ground state's density of states at the Fermi level from 0.60 to 0.82 per eV per atom. So large a change may come from a sharp peak, and is then unreliable."]}, "run_times": {"this_property": ["r²SCAN single point with band energies, 5 runs (16 atoms, 784 k-points, spin-polarised): from 4.2 min (bands at 189 k-points) to 16 min (bands at 320 k-points) on 16 vCPUs, summing to 55 min.", "BoltzTraP2, band interpolation and Boltzmann transport, 3 runs (16 atoms, 12 bands): from 3 s (32 irreducible k-points) to 4 s (85 irreducible k-points) on 4 vCPUs, summing to 10 s.", "Together these used 15 vCPU-hours."]}}